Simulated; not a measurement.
{"formula": "MnNi4Sn", "space_group": "C2/m", "property": "altermagnetism and spin splitting", "method": {"name": "r²SCAN", "program": "dft", "known_error": "Its classing of a given order agreed with a second analysis for all 137 antiferromagnets in our tests, so it is as sure as the calculated order and structure."}, "notes": ["The values leave out spin–orbit coupling.", "The remaining notes are on the crystal's structure and ground state.", "r²SCAN can give a metal moments that are too large, or that the real one lacks, and can choose the wrong order."], "structure": {"cell": {"a": 8.216, "b": 3.516, "c": 5.459, "beta": 108.52}, "sites": [["Mn", "2a", 0, 0, 0], ["Ni", "4i", 0.3293, 0, 0.151], ["Ni", "4i", 0.3334, 0, 0.6831], ["Sn", "2c", 0, 0, 0.5]], "relaxed_in": "r²SCAN", "starting_structure": "a calculated one from the Alexandria database"}, "values": {"is_altermagnet": false, "largest_spin_moment_within_a_sphere_μB": 3.55}, "ground_state": {"method": "r²SCAN", "program": "dft", "energy_above_hull_meV_per_atom": 96, "magnetic_order": "antiferromagnetic"}, "notes_on_the_results": {"notes": ["In the calculated order, spins are parallel out to 3.52 Å, and opposed in all of the Mn–Mn pairs at 4.47 Å and in none at 5.46 Å. The real crystal's pattern can be another.", "It isn't an altermagnet, since a translation takes one spin's atoms to the other's, which makes the two spins' bands the same at every k-point. None of the orders that were searched is one."]}}